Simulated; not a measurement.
{"formula": "Li2Cu2Br5", "space_group": "P-1", "property": "relaxed structure and formation energy", "method": {"name": "r²SCAN+rVV10", "program": "dft", "known_error": "On layered crystals in our tests, it missed measured formation enthalpies by 0.08 eV per atom and volumes by 1.9% on average. Its competing phases and elements may have used any of our builds. Put on one zero, their energies agreed within 0.13 meV per atom in nine of ten, but about one magnetic run in fifty ended in another state."}, "notes": ["The hull is built from a list of measured and predicted phases of these elements, in the same method. Most of those were relaxed by a learned potential and then loosely by DFT, which in a few left the potential's cell as it was.", "In our tests the cohesive energies of 22 transition metals missed by 0.4 eV per atom on average, and a compound carries its elements' errors in proportion.", "A label such as Br1 counts that element's sites, in the structure's order.", "The formation energy is relative to bcc Li, fcc Cu and solid Br₂.", "Our list of phases has no other structure of this formula, so none was compared.", "r²SCAN binds monovalent Cu in halides too weakly against divalent Cu and the metal, by 0.3 to 0.5 eV for each Cu atom in our tests against measurement. So it makes the real CuCl, CuBr and CuI unstable, and halides with less Cu too stable.", "A non-collinear magnetic order, of which none was calculated, may be lower.", "Its gap is called direct or indirect in the zone of the magnetic cell, which is twice as large as the crystal's primitive cell and folds its bands.", "r²SCAN+rVV10 can choose the wrong magnetic order, or give one to a crystal that really has none."], "caution": "Some of these results are doubtful; see the notes after them.", "values": {"formation_energy_eV_per_atom": -0.929, "energy_above_hull_meV_per_atom": 71, "cohesive_energy_eV_per_atom": 3.03, "band_gap_eV": 0.26, "gap_is_direct": false, "least_direct_gap_eV": 0.32, "density_g_per_cm3": 4.1, "volume_Å3_per_atom": 24.32, "magnetic_order": "antiferromagnetic", "kind_of_order_is_decided_in_this_method": true, "net_moment_μB_per_formula_unit": 0.0, "dimensions_of_bonding": 2, "is_polar": false, "nearest_neighbours_Å": {"Cu–Br": 2.38, "Li–Br": 2.49}, "neighbours": {"Li": "4 Br (3 at 2.49 and 1 at 2.58 Å) [LiBr₄ tetrahedron, angles 90 to 124°]", "Cu": "4 Br (2 at 2.38, 1 at 2.47 and 1 at 2.53 Å) [CuBr₄, with angles of 94 to 138°]", "Br1": "2 Cu at 2.53 Å and 2 Li at 2.58 Å", "Br2": "2 Cu at 2.38 and 2.47 Å and 1 Li at 2.49 Å", "Br3": "1 Cu at 2.38 Å and 2 Li at 2.49 Å"}, "shortest_distances_of_other_pairs_Å": {"Li–Cu": 3.08, "Li–Li": 3.9, "Cu–Cu": 3.9}, "lowest_mixture_of_other_formulas": [{"formula": "LiBr", "space_group": "Fm-3m", "share_of_atoms": 0.444, "formation_energy_eV_per_atom": -1.736, "structure_is_from": "the Materials Project"}, {"formula": "Cu3Br4", "space_group": "P-43m", "share_of_atoms": 0.389, "formation_energy_eV_per_atom": -0.405, "structure_is_from": "OQMD"}, {"formula": "CuBr2", "space_group": "C2/m", "share_of_atoms": 0.167, "formation_energy_eV_per_atom": -0.422, "structure_is_from": "the Materials Project"}], "energy_above_that_mixture_meV_per_atom": 71}, "structure": {"cell": {"a": 3.905, "b": 6.661, "c": 9.451, "alpha": 65.96, "beta": 99.67, "gamma": 86.35}, "sites": [["Li", "2i", 0.0591, 0.9574, 0.745], ["Cu", "2i", 0.2982, 0.6369, 0.2284], ["Br", "1a", 0, 0, 0], ["Br", "2i", 0.1797, 0.5565, 0.8039], ["Br", "2i", 0.5235, 0.8079, 0.3949]], "relaxed_in": "r²SCAN+rVV10", "before_relaxation": {"source": "a calculated one from the Alexandria database", "space_group": "P-1", "cell": {"a": 3.976, "b": 6.726, "c": 10.01, "alpha": 73.62, "beta": 88.69, "gamma": 86.61}, "sites": [["Li", "2i", 0.2112, 0.9131, 0.7671], ["Cu", "2i", 0.1903, 0.6864, 0.201], ["Br", "1a", 0, 0, 0], ["Br", "2i", 0.28, 0.5193, 0.809], ["Br", "2i", 0.3006, 0.8886, 0.3565]]}}, "notes_on_the_results": {"notes": ["DFT reaches this structure both by itself and after a learned potential has taken the relaxation's first steps. No distortion of lower symmetry was looked for, except any that an order of spins or orbitals brings, so the crystal may be unstable against one.", "The crystal's relaxation moved far from the starting structure.", "Through its 4 Br, Li shares an edge with 1 Cu, and corners with 3 Li (Li–Br–Li 103 to 180°) and 4 Cu. Through its 4 Br, Cu shares an edge with 1 Li, and corners with 4 Li and 3 Cu (Cu–Br–Cu 107 to 180°).", "The strongest bonds, judged by their lengths, form layers, and the shortest contact between those is Cu–Br at 3.50 Å.", "In r²SCAN+rVV10, a gap as narrow as this crystal's is often half the real one, or less."]}, "run_times": {"relaxation_and_ground_state": ["The learned potential PET-MAD, first guess at the structure, which DFT may not use (9 atoms): 15 s on 4 vCPUs (Intel Xeon).", "r²SCAN+rVV10 single point, 3 runs (9 atoms): from 5 s (96 k-points, light settings) to 7 s (36 k-points, spin-polarised) on 4 vCPUs (AMD EPYC), summing to 18 s.", "r²SCAN+rVV10 single point, 29 runs (spin-polarised, light settings): from 4 s (9 atoms, 96 k-points) to 52 s (36 atoms, 32 k-points) on 16 vCPUs, summing to 6.2 min.", "r²SCAN+rVV10 relaxation, 8 runs (spin-polarised): from 5 s (9 atoms, 72 k-points, 2 steps) to 2.2 min (18 atoms, 280 k-points, 6 steps) on 16 vCPUs, summing to 5.4 min.", "r²SCAN+rVV10 single point with band energies, 3 runs (18 atoms, 280 k-points, spin-polarised): from 50 s (bands at 15 k-points) to 2.5 min (bands at 190 k-points) on 16 vCPUs (Intel Xeon), summing to 5.3 min.", "Together these used 4.6 vCPU-hours."]}}